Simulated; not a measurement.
{"formula": "RbZnPS4", "space_group": "P2_1/m", "property": "spin–orbit splittings at the band edges", "method": {"name": "r²SCAN with spin–orbit coupling", "program": "dft", "known_error": "In our tests on 11 semiconductors with no atom heavier than tellurium, r²SCAN's split-off energies were typically 5% under the measured ones (in Carrier and Wei, arXiv:cond-mat/0403409), while its gaps are usually too narrow, and its spin splittings have had only one test against measurement (Sakano et al., arXiv:1205.3005)."}, "notes": ["The bands, and so the gap, were made self-consistent with spin–orbit coupling, with no atom moved.", "The crystal has an inversion, which with time reversal keeps every level twofold, so no band's spins are split.", "Coordinates of k are in the reciprocal axes of the conventional cell.", "The remaining notes are on the crystal's structure and ground state.", "The gap in r²SCAN+rVV10 is typically 20 to 30% too narrow, by our tests."], "values": {"r²SCAN_gap_without_the_coupling_eV": 2.48, "r²SCAN_gap_with_the_coupling_eV": 2.48, "valence_top_at": "zone-boundary point k = (0, 0, 0.5)", "conduction_bottom_at": "zone-boundary point k = (0.5, 0, 0)", "valence_spin_splitting_meV": 0, "valence_spin_splitting_coefficient_α_eV_Å": 0, "conduction_spin_splitting_meV": 0, "conduction_spin_splitting_coefficient_α_eV_Å": 0}, "structure": {"cell": {"a": 5.829, "b": 7.125, "c": 8.843, "beta": 106.74}, "sites": [["Rb", "2e", 0.2213, 0.25, 0.3991], ["Zn", "2e", 0.1848, 0.25, 0.8344], ["P", "2e", 0.667, 0.25, 0.8034], ["S", "2e", 0.8181, 0.25, 0.6194], ["S", "2e", 0.9527, 0.25, 1.0033], ["S", "4f", 0.4476, 0.0217, 0.7882]], "relaxed_in": "r²SCAN+rVV10", "starting_structure": "a calculated one from the Alexandria database"}, "ground_state": {"method": "r²SCAN+rVV10", "program": "dft", "energy_above_hull_meV_per_atom": 64, "magnetic_order": "none"}, "notes_on_the_results": {"notes": ["Without the coupling, neither edge is a threefold level that lies clear of the other bands, so no split-off energy is given."]}, "run_times": {"this_property": ["r²SCAN single point (14 atoms, 30 k-points): 13 s on 4 vCPUs (Intel Xeon).", "r²SCAN single point (14 atoms, 120 k-points): 6 s on 16 vCPUs (Intel Xeon).", "r²SCAN single point with band energies (14 atoms, 30 k-points, bands at 75 k-points): 15 s on 16 vCPUs (Intel Xeon).", "r²SCAN single point with band energies (14 atoms, 30 k-points, bands at 10 k-points): 19 s on 4 vCPUs (Intel Xeon).", "r²SCAN+SOC single point with band energies (14 atoms, 30 k-points, with a search for the band edges over many further k-points): 12 s on 16 vCPUs (Intel Xeon).", "Together these used 11 vCPU-minutes."]}}